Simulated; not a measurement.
{"formula": "LiIn", "space_group": "Fd-3m", "property": "relaxed structure and ground state", "method": {"name": "r²SCAN+rVV10", "program": "dft", "in_general": "The crystal is relaxed with density functional theory in a plane-wave PAW code, using r²SCAN+rVV10, with spin. That is r²SCAN, a meta-GGA functional, with the nonlocal rVV10 term for dispersion forces. DFT starts from a learned potential's guess (PET-MAD or PET-OMat) where that lies near the starting structure, and from the starting structure too where the guess goes far. A few collinear magnetic orders are tried wherever a moment survives, and the relaxation keeps the starting symmetry unless such an order lowers it. All this is at 0 K, for perfectly ordered crystals, without zero-point energy, spin–orbit coupling or a Hubbard U."}, "values": {"volume_Å3_per_atom": 19.6, "density_g_per_cm3": 5.16, "formation_energy_eV_per_atom": -0.348, "cohesive_energy_eV_per_atom": 2.48, "band_gap_eV": 0.0, "magnetic_order": "none"}, "structure": {"origin_choice": 2, "cell": {"a": 6.794}, "sites": [["Li", "8a", 0.125, 0.125, 0.125], ["In", "8b", 0.375, 0.375, 0.375]], "relaxed_in": "r²SCAN+rVV10", "starting_structure": "a measured one from the Crystallography Open Database", "before_relaxation": {"space_group": "Fd-3m", "origin_choice": 2, "cell": {"a": 6.786}, "sites": [["Li", "8a", 0.125, 0.125, 0.125], ["In", "8b", 0.375, 0.375, 0.375]]}}, "measured": ["Measured at an unlisted temperature: a = 6.786 Å (Zeitschrift für Physikalische Chemie, Abteilung B: Chemie der Elementarprozesse, Aufbau der Materie 20, 245, 1933; COD 1539527). Cells that old were often given in kX units, and so may be 0.2% too short. The relaxed volume is 0.3% larger."], "notes_on_the_results": {"notes": ["Relaxed LiIn: space group Fd-3m, 4 atoms in the primitive cell, 19.60 Å³ per atom, 5.16 g/cm³", "Neighbours: Li has 10 In (4 at 2.94 and 6 at 3.40 Å) and 4 Li at 2.94 Å. In has 10 Li (4 at 2.94 and 6 at 3.40 Å) and 4 In at 2.94 Å.", "Formation energy: −0.348 eV per atom, from bcc Li (space group Im-3m) and fcc In (space group Fm-3m).", "Magnetism: no moments survive from a start with parallel spins.", "Band gap (r²SCAN+rVV10): none, as the valence and conduction bands overlap, by at least 0.61 eV. The density of states at the Fermi level, averaged over about 0.1 eV, is 0.15 per eV per atom."]}, "run_times": {"this_calculation": ["r²SCAN+rVV10 single point, 3 runs (4 atoms): from 5 s (432 k-points, light settings) to 8 s (5×5×5 k-mesh, spin-polarised) on 4 vCPUs (Intel Xeon), summing to 19 s.", "r²SCAN+rVV10 relaxation (4 atoms, 8×8×8 k-mesh, 4 steps): 11 s on 4 vCPUs (Intel Xeon).", "r²SCAN+rVV10 relaxation (4 atoms, 14×14×14 k-mesh, 4 steps): 14 s on 16 vCPUs (AMD EPYC).", "r²SCAN+rVV10 single point with band energies, 3 runs (4 atoms, 8×8×8 k-mesh): from 5 s (bands at 15 k-points) to 11 s (bands at 299 k-points) on 4 vCPUs (Intel Xeon), summing to 22 s.", "Together these used 7.2 vCPU-minutes."]}}